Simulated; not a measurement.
{"formula": "Ba3SrPt2", "space_group": "C2/m", "property": "plasma frequency and Fermi velocity", "method": {"name": "r²SCAN+rVV10", "program": "The DFT code and BoltzTraP2 26.3.1", "known_error": "In our tests on 28 metals, its plasma frequencies missed the measured ones by 13% in the median and were mostly too high, most of all in the magnets Fe and FeSn, at 1.7 and 2.6 times the measured."}, "notes": ["BoltzTraP2 interpolated the bands from 850 irreducible k-points. The sums over the Fermi surface are at 300 K, without spin–orbit coupling. The plasma frequency is Drude's, unscreened. All electrons are taken to have one mean free path λ, which isn't calculated. Correlations that make electrons heavier are left out."], "values": {"plasma_frequency_eV": 2.19, "rms_fermi_velocity_1e5_m_per_s": 4.32, "resistivity_times_mean_free_path_1e-16_ohm_m2": 46.1, "lowest_plasma_frequency_eV": 2.0, "highest_plasma_frequency_eV": 2.29, "resistivity_times_mean_free_path_along_best_axis_1e-16_ohm_m2": 41.5, "resistivity_times_mean_free_path_along_worst_axis_1e-16_ohm_m2": 53.6}, "structure": {"cell": {"a": 19.531, "b": 4.509, "c": 14.825, "beta": 128.19}, "sites": [["Ba", "4i", 0.06, 0, 0.1976], ["Ba", "4i", 0.1852, 0, 0.5523], ["Ba", "4i", 0.3094, 0, 0.9465], ["Sr", "4i", 0.4406, 0, 0.3017], ["Pt", "4i", 0.1238, 0, 0.8707], ["Pt", "4i", 0.375, 0, 0.6245]], "relaxed_in": "r²SCAN+rVV10", "starting_structure": "a calculated one from the Alexandria database"}, "ground_state": {"method": "r²SCAN+rVV10", "program": "dft", "energy_above_hull_meV_per_atom": 14, "magnetic_order": "none"}, "notes_on_the_results": {"notes": ["The plasma frequency is 2.29 eV at 16° from c, 2.26 along b and 2.00 at 16° from the normal to the bc plane, with a root mean square of 2.19. On their own k-mesh, these sums have 0.42 states per eV and atom at the Fermi level.", "The resistivity times λ is 41.5 × 10⁻¹⁶ Ω m² at 15° from c, 44.9 along b and 53.6 at 15° from the normal to the bc plane, with a harmonic mean of 46.1."]}, "run_times": {"this_property": ["r²SCAN+rVV10 single point with band energies, 7 runs (12 atoms, 96 k-points): from 15 s (bands at 50 k-points) to 60 s (bands at 850 k-points) on 16 vCPUs (AMD EPYC), summing to 4.2 min.", "BoltzTraP2, band interpolation and Boltzmann transport, 4 runs (12 atoms): from 3 s (7 bands, 50 irreducible k-points) to 6 s (7 bands, 850 irreducible k-points) on 4 vCPUs (AMD EPYC), summing to 15 s.", "Together these used 68 vCPU-minutes."]}}